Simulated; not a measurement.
{"formula": "Co4Nb2O9", "space_group": "P-3c1", "property": "a calculation that gave no result", "of": "the electronic and static permittivities, Born charges and optical vibrations at Γ", "method": {"name": "the dielectric response, starting from the crystal as relaxed in r²SCAN0", "program": "our DFT code", "in_general": "Perturbation theory gives the electronic permittivity and, except in most magnets, the Born charges. Where it can't take the ground state's functional, another stands in. Harmonic vibrations give the ions' part. Against measurements, r²SCAN's electronic permittivity was typically 5% off (HSE06's 2%), at worst 31% high or 66% low, and the top frequency 3%. Across 120 crystals, r²SCAN's static permittivity was typically 4% off below 20, and 21% above. Our DFT code gives the electrons' response and force constants. A repeat uses VASP. Our own scripts take slopes where runs give only forces or Berry phases, impose symmetry and sum rules, find the modes, and apply Gonze and Lee's formulas."}, "notes": ["Its times may leave out other runs that it had begun."], "structure": {"cell": {"a": 5.154, "c": 14.013}, "sites": [["Co", "4d", "1/3", "2/3", 0.0157], ["Co", "4d", "1/3", "2/3", 0.3055], ["Nb", "4c", 0, 0, 0.1416], ["O", "6f", 0.2864, 0, 0.25], ["O", "12g", 0.0237, 0.3415, 0.9155]], "relaxed_in": "r²SCAN0", "starting_structure": "a measured one from the Crystallography Open Database"}, "notes_on_the_results": {"notes": ["The electrons did not reach self-consistency."]}, "run_times": {"this_calculation": ["Our DFT code, r²SCAN relaxation (30 atoms, 72 k-points, spin-polarised, 6 steps): 23 s on 16 vCPUs (AMD EPYC).", "Our DFT code, r²SCAN single point, 2 runs (30 atoms, spin-polarised): 14 s (144 k-points) and 38 s (256 k-points) on 16 vCPUs.", "Our DFT code, r²SCAN single point with band energies, 2 runs (30 atoms, 144 k-points, spin-polarised): 15 s (bands at 8 k-points) and 31 s (bands at 79 k-points) on 16 vCPUs (AMD EPYC).", "Our DFT code, r²SCAN single point with Berry-phase polarisation (30 atoms, 192 k-points, spin-polarised): 6.3 min on 16 vCPUs (Intel Xeon).", "Our DFT code, r²SCAN single point with Berry-phase polarisation, with its SCF unconverged, 3 runs (30 atoms, 192 k-points, spin-polarised): 7.3 to 17 min each on 16 vCPUs, summing to 40 min.", "Together these used 13 vCPU-hours."]}}